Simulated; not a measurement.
{"formula": "La6RhIrIn2", "space_group": "R-3", "property": "Mössbauer parameters", "of": {"nucleus": "193Ir"}, "method": {"name": "r²SCAN", "program": "dft", "known_error": "These runs use's own PAW data, which differ from the ground state's."}, "notes": ["Spin–orbit coupling is left out, which can move the gradients at and beside Ir and In. In our tests it moved some heavy elements' by next to nothing, and Bi's in Bi₂Se₃ by over half."], "values": {"sites": {"Ir": {"isomer_shift_mm_per_s": 3.97, "quadrupole_splitting_mm_per_s": 0.94, "Vzz_1e21_V_per_m2": 6.11, "asymmetry": 0, "Vzz_axis": "along c"}}}, "structure": {"cell": {"a": 7.944, "c": 18.277}, "sites": [["La", "18f", 0.0003, 0.4191, 0.2502], ["Rh", "3a", 0, 0, 0], ["Ir", "3b", 0, 0, 0.5], ["In", "6c", 0, 0, 0.2498]], "relaxed_in": "r²SCAN", "starting_structure": "a calculated one from the Alexandria database"}, "ground_state": {"method": "r²SCAN", "program": "dft", "energy_above_hull_meV_per_atom": 65, "magnetic_order": "none"}, "notes_on_the_results": {"notes": ["The parameters are for atoms at rest. Velocities are for the γ ray of 73 keV. The splitting has the sign of eQVzz, for the ground level's tabulated quadrupole moment Q of +751 mb (Stone, IAEA, INDC(NDS)-0833, 2021).", "By Löwdin's projections in the DFT code, Ir's d orbitals hold 8.07 electrons, and dxy + dx²−y² − (dxz + dyz)/2 − dz² is −0.04, with z along the axis of Vzz. These counts move charge from anions to cations, so they compare only between sites with like neighbours, and to about 0.03 electron. A positive imbalance makes Vzz more positive, but uneven p orbitals, which aren't counted, often outweigh it.", "The isomer shift is against Ir metal, from the density at the nucleus by a straight line that is fitted to the measured shifts of 7 sites. So few sites make the known error itself unsure, and five of them are complex ions, which we calculated in salts of our own choice."]}, "run_times": {"this_property": ["r²SCAN single point with electric field gradients (10 atoms, 11×11×11 k-mesh): 34 s on 16 vCPUs (Intel Xeon).", "r²SCAN single point with electric field gradients on a coarser k-mesh as a check (10 atoms, 640 k-points): 1.8 min on 4 vCPUs (Intel Xeon).", "r²SCAN single point (10 atoms, 324 k-points): 18 s on 16 vCPUs (AMD EPYC).", "Together these used 21 vCPU-minutes."]}}